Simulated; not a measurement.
{"formula": "Ti2PtAgAl2", "space_group": "P-6m2", "property": "Bader charges", "method": {"name": "r²SCAN, with Bader's analysis of the density", "program": "our DFT code", "known_error": "In our tests on over 100 crystals, our DFT code's and VASP's mean charges of an element differed by 0.01 e in the median, and by about 0.3 e at most, in perchlorates, where our DFT code's match a calculation with all the electrons."}, "notes": ["Sites are numbered by element in the order of the structure's list, and are given only where an element's atoms differ by 0.05 e or more.", "A Bader charge is not an oxidation state: in a salt it's usually smaller, and in an alloy it also counts how the atoms share the space.", "Our own script averages the atoms' charges, and gives any maximum of the density on a bond between two like atoms of a non-metal or metalloid to those atoms.", "Electrons between the atoms, as in an electride, count as an atom's unless the density has a maximum there.", "The values leave out spin–orbit coupling.", "The remaining notes are on the crystal's structure and ground state.", "r²SCAN can give a metal moments that are too large, or that the real one lacks, and can choose the wrong order."], "caution": "The crystal's structure or ground state is in some doubt; see the notes after the results.", "values": {"mean_charges_e": {"Ti": 1.27, "Pt": -3.22, "Ag": -1.99, "Al": 1.34}, "charges_of_unlike_sites_e": {"Al1": 1.13, "Al2": 1.54}, "mean_basin_volumes_Å3": {"Ti": 11.2, "Pt": 30.2, "Ag": 24.9, "Al": 9.2}}, "structure": {"cell": {"a": 4.411, "c": 5.68}, "sites": [["Ti", "2g", 0, 0, 0.2403], ["Pt", "1c", "1/3", "2/3", 0], ["Ag", "1f", "2/3", "1/3", 0.5], ["Al", "1d", "1/3", "2/3", 0.5], ["Al", "1e", "2/3", "1/3", 0]], "relaxed_in": "r²SCAN", "starting_structure": "a calculated one from the Open Quantum Materials Database"}, "ground_state": {"method": "r²SCAN", "program": "our DFT code", "energy_above_hull_meV_per_atom": 67, "magnetic_order": "ferromagnetic", "kind_of_order_is_decided_in_this_method": false}, "notes_on_the_results": {"notes": ["The remaining notes are on the crystal's structure and ground state.", "The magnetic order is undecided, since the lowest states are too close to rank with confidence."]}, "run_times": {"this_property": ["Our DFT code, r²SCAN single point with Bader charges (6 atoms, 12×12×12 k-mesh, spin-polarised): 1.9 min on 4 vCPUs (AMD EPYC)."]}}